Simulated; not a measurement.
{"film": "amorphous In–Ga–Zn oxide (In:Ga:Zn = 4:1:1)", "defect": "one added Cl", "series": "Added Cl atoms in amorphous In–Ga–Zn oxide (In:Ga:Zn = 4:1:1), from site to site", "method": "Plane-wave PAW DFT in our DFT code, at the one k-point (¼, ¼, ¼) and at the film's own fixed lattice. r²SCAN found the structures, with the middle of a smooth cutoff at 330 eV in the searches and then at 540 eV. HSE06, DD-PBE0 and HISS are single points at those structures, at 510 eV. DD-PBE0 has 1/ε∞ = 0.257 of exact exchange, by the film's calculated ε∞, and HISS is a double range-separated hybrid. An even number of electrons was relaxed without spin, and then tested for a lower magnetic state in r²SCAN, but not in the hybrids. \"HSE06, relaxed\" is no single point, but has each structure converged again in HSE06. At each charge DFT relaxed starting structures about the site. Where a first round of those gave a form of the wanted sort, with an even number of electrons, a learned potential proposed more. The lowest form of that sort was taken, which needn't be the lowest in the cell. Where hops were searched, it then settled, step by step, into any lower minimum that it reaches with its charge kept, either over less than 0.2 eV or, if that minimum is no hop away, by a way no higher than its lowest hop. The film wasn't annealed about it. Only the ion Cl⁻ was searched, between the film's atoms or in the place of an O that it pushes out. The first starts lay within about 3.5 Å of the chosen O, and were followed wherever they relaxed to. A formation energy has the Fermi level at the same method's conduction edge, counts Cl from ½Cl₂ at rest, and has Kumagai and Oba's correction for a charge's images. The edges are from a 2×2×2 mesh through Γ. Electrons that spread over more than a quarter of the atoms are the band's, and give no value. Atoms' charges and spins, lengths and harmonic wavenumbers are r²SCAN's, the last with all but the defect's own atoms held. A free energy adds the ideal gases, those atoms' modes and an O₂'s spin states, less the chosen O's three modes for each O of the film that those atoms include or replace, and no other change in the film's vibrations or edges. To see whether the glass itself had relaxed, each of r²SCAN's forms was undone and relaxed, which can miss a gain. A form one hop away wasn't, and may include one. It's the end of a hop that was recorded, and others may end lower. In, Ga and Zn count as bonded to O, F or N within 2.65, 2.35 and 2.5 Å, and to Cl within 0.35 more. Two anions are bonded within 2.1 Å, or 2.3 with Cl. A metal's count of O leaves out an added O₂. Its bond to O is broken or made if it passes that length by 0.15 Å on both sides. Coordinates are in Å from the middle of the defect's anions, or from the O that has most of a lone hole, as are a form's distances to the chosen site and to other forms. The film's change leaves out any atom that is added or taken out, with its bonds.", "film's_making": "The film is modelled by 7 cubic, periodic and stoichiometric cells of 174 atoms, with no surface and no hydrogen of their own. A learned potential cooled each from a melt, at 10 K/ps from 1,900 to 700 K, at no pressure. 1 more of this film's cells was dropped for beginning to crystallise. r²SCAN relaxed the cells to zero pressure, though a cube keeps a shear stress of about 1 GPa, and aged them: it put a vacancy (neutral, and +2) or a proton at each O, or a hydride beside each metal atom, relaxed, undid that and relaxed again, and kept any form that was over 0.04 eV lower with no O–O or metal–metal bond. A wider search can still find lower ones. A sputtered or ALD film isn't made so, and its structure may differ.", "known_errors": "At 30 sites of ten such defects in three compositions, r²SCAN's search was repeated with up to twice the starts and other random shakes. Of their 55 forms, 51 kept their energy within 0.05 eV. The other four differed by 0.3 to 0.5 eV (20 to 35% of r²SCAN's mean gap), two each way, so a search can miss a lower form. In cells four times as large, relaxed again in r²SCAN at the lower cutoff and with no new search, 55 formation energies moved by 0.13 eV, and 39 levels by 0.12 (root mean squares; both about 9% of that gap). Those of charged added O, of two holes and of two trapped electrons moved by up to 0.5. At the same structures, 16 r²SCAN levels differed in VASP by 0.04 eV, and 47 formation energies by 0.08 (root mean squares; 3 and 6% of that gap).", "lab_check": "No energy or level of this defect in an amorphous film was compared with a measurement, so those and their trends with composition are unchecked. In crystals, the enthalpies of making ZnCl₂, GaCl₃ and InCl₃ from their metals' oxides and Cl₂, with O₂ given off, were compared with measured ones, at 298 K and with r²SCAN's harmonic modes. HSE06's were 0.06 eV off for each Cl (a root mean square; 25% of these small enthalpies), within our bar of 0.2 eV, r²SCAN's 28%, DD-PBE0's 24% and HISS's 9%. HSE06's changes between metals were off by 12% of the measured changes, within our bar of 50%. None has dispersion, which would lower these open crystals, so errors may cancel there. HSE06's gap of amorphous InGaZnO₄ is 21% under measured ones, and DD-PBE0's and HISS's are 8 to 9% over.", "cell": {"atoms": "In48 Ga12 Zn12 O102", "side_Å": 13.05, "film's_density_g/cm³": 6.37}, "site": "cell 4, site 133, an O that was chosen at random, apart from its cell's others", "cell's_gap_eV": {"r²SCAN": 1.27, "HSE06": 2.29, "DD-PBE0": 3.04, "HISS": 3.21, "HSE06, relaxed": 2.35}, "calculated_static_permittivity_in_the_correction": 14.0, "charges": [{"charge": "−1", "starting_structures": "54", "it_is": "a chloride ion", "its_anions": [{"atom": "Cl", "its_metals_(and_how_many_O_each_has)": "In at 2.62 Å (5 O), In at 2.69 Å (5 O), In at 2.88 Å (5 O), In at 2.98 Å (5 O)", "Bader_charge_e": -0.71}], "from_the_chosen_site_Å": 5.27, "film's_change": {"furthest_move": "O by 3.04 Å", "move_over_0.5_Å": "9 O, 2 In and 2 Zn", "bonds_broken": "9 In–O, 1 Ga–O and 1 Zn–O", "bonds_made": "7 In–O, 1 Ga–O and 2 Zn–O"}, "atoms_within_3.5_Å_xyz": "Cl 0.00 0.00 0.00; In -1.68 2.00 -0.14; In 2.20 0.47 1.48; O -2.75 0.27 0.13; O 2.26 -1.54 0.89; In 2.29 -1.02 -1.41; Ga 1.47 2.39 -1.01; In 0.42 -2.83 0.84; O 2.76 0.93 -0.72; In -2.60 -1.43 -1.05; O 0.87 -0.77 -2.93; O 1.70 2.51 0.96; O 1.08 -2.83 -1.29; O -1.45 1.50 -2.56; O -1.64 -2.90 0.22; O 0.96 0.82 3.12; O -0.19 3.36 -0.87", "its_own_atoms'_wavenumbers_cm⁻¹": [279, 170, 128], "formation_energy_eV": {"r²SCAN": -0.52, "HSE06": -0.46, "DD-PBE0": -0.83, "HISS": -1.19, "HSE06, relaxed": -0.52}, "of_which_the_images'_correction_in_r²SCAN_eV": 0.05, "to_add_for_a_free_energy_eV": {"against": "1 bar of Cl₂"}}], "repeats": [{"method": "r²SCAN in VASP 6.6.1, with its usual PAW potentials (In_d, Ga_d, Zn, O and Cl), at 600 eV and at the same k-point and structures. Where a filled level lies within 0.5 eV of the conduction edge, the lower of a singlet and a triplet is taken. A charged cell's PBEsol start warns of BRMIX, as it begins from neutral atoms. The gases, the alignment, the gap and the edge are VASP's own, the last two from a run at Γ alone.", "cell's_gap_eV": 1.24, "formation_energy_by_charge_eV": {"−1": -0.42}}], "notes": ["At charge −1, this is the form into which it settled while its hops were searched, 0.33 eV under the first search's lowest in r²SCAN.", "At charge −1, the film doesn't go back once the defect is undone, but in r²SCAN stays 0.11 eV over where it began."], "note_on_the_runs": "A run of rough relaxations has up to four, with the time of all and the steps of the longest.", "run_times": ["rough r²SCAN relaxations of a search, in our DFT code, 22 runs (174 to 175 atoms): 76 to 2,034 s each on 4 vCPUs (AMD EPYC, Intel Xeon).", "relaxations with a learned potential, and not DFT (175 atoms): 10 s on one shared H100.", "r²SCAN relaxation and single point, in our DFT code, 4 runs (174 to 175 atoms): 218 to 509 s each on 8 vCPUs (AMD EPYC, AMD EPYC 9755, Intel Xeon).", "single points in HSE06, DD-PBE0, HISS, with the search for lower states, in our DFT code, 2 runs (175 atoms): 44 to 56 s each on one H100.", "HSE06 relaxation and single point, in our DFT code, 2 runs (175 atoms): 24 to 37 s each on one H100.", "r²SCAN force constants by finite differences, in our DFT code, 3 runs (174 to 175 atoms): 253 to 529 s each on 8 vCPUs (AMD EPYC, AMD EPYC 9755).", "the molecule Cl₂ in each method, with its modes, in our DFT code (2 atoms): 248 s on 8 vCPUs (Intel Xeon).", "rough r²SCAN relaxations of a search, in our DFT code (174 atoms): 46 s on 8 vCPUs (AMD EPYC).", "r²SCAN relaxation and single point, in our DFT code (174 atoms): 15 s on one H200.", "single points in HSE06, DD-PBE0, HISS, with the search for lower states, in our DFT code (174 atoms): 40 s on one H200.", "HSE06 relaxation and single point, in our DFT code (174 atoms): 21 s on one H200.", "single points in r²SCAN, HSE06, DD-PBE0, HISS, with the search for lower states, in our DFT code (174 atoms): 136 s on one H200.", "single points in HSE06, with the search for lower states, in our DFT code (174 atoms): 38 s on one H200."]}